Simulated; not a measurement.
{"series": "Crystals in P6_3/mmc with 2 C, 4 Nb and 2 X in the primitive cell: Hall coefficients", "what_changes": "the element X, and at times its site or the structure's type", "about": "These values are gathered from the members' own records, and the series may have further members that aren't given here. A pair of members is compared in the methods that have both. The methods disagree on it if two put it in opposite orders, each by more than any stated margin, and it's otherwise too close to tell if one is within that margin. Signs are counted likewise. A percentage is null where the mean size is within the margin. Agreement between methods doesn't show that they're right.", "quantities": [{"quantity": "the mean weak-field Hall coefficient at 295 K, for equal mean free paths, in 1e-10 m³/C", "methods_and_checks": ["Plane-wave PAW DFT, on perfect crystals at zero pressure, some of which may really be disordered, or stable only at another pressure or temperature. The main method is r²SCAN. Every method takes the main one's 0 K lattice. The transport is semiclassical, and the scattering isn't calculated: all states are assumed to have equal paths. The mean is a third of the Hall tensor's trace, and is negative for electrons. Our Hall coefficients missed their lab check, which was fixed beforehand for equal paths. In 15 nonmagnetic compounds at room temperature, two of them silicides and none an aluminide, the main method's differed from the measured ones by a median 59%, with one sign wrong, and 5 of 14 elements' signs were wrong too. For equal times the compounds' differed by 57%, with no sign wrong. With the phonons' own scattering they differed by 39%, with no sign wrong, in the 14 that gave a value. Most of the measurements are of films or were read off figures, and three doubtful ones were left out. Other studies of three of our worst misses, which we looked for only afterwards, differ from those used by up to tenfold and lie nearer to ours, so these figures may overstate our errors up to twofold."], "members": [{"member": "Nb2AlC (P6_3/mmc)", "note": "In HSE06 the program warned of a possible lower state, with a gap or unpaired spins, though true metals can get that warning too. None was searched for. In r²SCAN its ρλ differs 4.2-fold between directions, so a polycrystal's Hall coefficient can lie far from this mean.", "r²SCAN": -2.55, "PBEsol": -1.76, "LAK": -2.9, "HSE06": -2.76, "r²SCAN with spin–orbit coupling": -2.55}, {"member": "Nb2CP (P6_3/mmc)", "note": "In HSE06 the program warned of a possible lower state, with a gap or unpaired spins, though true metals can get that warning too. None was searched for.", "r²SCAN": -1.21, "PBEsol": -1.13, "LAK": -1.25, "HSE06": -1.1, "r²SCAN with spin–orbit coupling": -1.23}, {"member": "Nb2CS (P6_3/mmc)", "note": "In HSE06 the program warned of a possible lower state, with a gap or unpaired spins, though true metals can get that warning too. None was searched for. For a field along at least one axis, the Hall coefficient's sign depends on the scattering. In r²SCAN its bands' parts of the mean Hall coefficient for equal paths nearly cancel, so unequal scattering could change even its sign. In r²SCAN its ρλ differs 3.2-fold between directions, so a polycrystal's Hall coefficient can lie far from this mean.", "r²SCAN": 0.45, "PBEsol": 0.32, "LAK": 0.438, "HSE06": 0.932, "r²SCAN with spin–orbit coupling": 0.481}, {"member": "Nb2GaC (P6_3/mmc)", "note": "In HSE06 the program warned of a possible lower state, with a gap or unpaired spins, though true metals can get that warning too. None was searched for. For a field along at least one axis, the Hall coefficient's sign depends on the scattering. In r²SCAN its ρλ differs 2.3-fold between directions, so a polycrystal's Hall coefficient can lie far from this mean.", "r²SCAN": -0.446, "PBEsol": -0.677, "LAK": -0.382, "HSE06": -0.392, "r²SCAN with spin–orbit coupling": -0.221}, {"member": "Nb2CAs (P6_3/mmc)", "note": "In HSE06 the program warned of a possible lower state, with a gap or unpaired spins, though true metals can get that warning too. None was searched for.", "r²SCAN": -0.907, "PBEsol": -0.973, "LAK": -0.874, "HSE06": -0.772, "r²SCAN with spin–orbit coupling": -0.914}, {"member": "Nb2InC (P6_3/mmc)", "note": "In HSE06 the program warned of a possible lower state, with a gap or unpaired spins, though true metals can get that warning too. None was searched for.", "r²SCAN": -0.916, "PBEsol": -1.37, "LAK": -0.431, "HSE06": -0.991, "r²SCAN with spin–orbit coupling": -0.729}, {"member": "Nb2SnC (P6_3/mmc)", "note": "In HSE06 the program warned of a possible lower state, with a gap or unpaired spins, though true metals can get that warning too. None was searched for. For a field along at least one axis, the Hall coefficient's sign depends on the scattering.", "r²SCAN": -2.04, "PBEsol": -1.82, "LAK": -2.25, "HSE06": -2.21, "r²SCAN with spin–orbit coupling": -2.11}], "agreement": {"margin": 0.05, "all methods": {"on_each_member's_sign": {"agree": 7, "disagree": 0}, "on_each_pair's_order": {"agree": 17, "disagree": 3, "too_close_to_tell": 1}}, "PBEsol against r²SCAN": {"on_each_member's_sign": {"agree": 7, "disagree": 0}, "on_each_pair's_order": {"agree": 18, "disagree": 2, "too_close_to_tell": 1}, "mean_difference": 0.0299, "mean_absolute_difference_as_percent_of_the_mean_size": 23.1, "mean_absolute_difference_in_changes_between_members_as_percent_of_their_mean_size": 38.8}, "LAK against r²SCAN": {"on_each_member's_sign": {"agree": 7, "disagree": 0}, "on_each_pair's_order": {"agree": 19, "disagree": 0, "too_close_to_tell": 2}, "mean_difference": -0.00429, "mean_absolute_difference_as_percent_of_the_mean_size": 14.0, "mean_absolute_difference_in_changes_between_members_as_percent_of_their_mean_size": 25.0}, "HSE06 against r²SCAN": {"on_each_member's_sign": {"agree": 7, "disagree": 0}, "on_each_pair's_order": {"agree": 20, "disagree": 0, "too_close_to_tell": 1}, "mean_difference": 0.0466, "mean_absolute_difference_as_percent_of_the_mean_size": 14.5, "mean_absolute_difference_in_changes_between_members_as_percent_of_their_mean_size": 23.0}, "r²SCAN with spin–orbit coupling against r²SCAN": {"on_each_member's_sign": {"agree": 7, "disagree": 0}, "on_each_pair's_order": {"agree": 20, "disagree": 0, "too_close_to_tell": 1}, "mean_difference": 0.0494, "mean_absolute_difference_as_percent_of_the_mean_size": 6.3, "mean_absolute_difference_in_changes_between_members_as_percent_of_their_mean_size": 10.7}}}, {"quantity": "the mean weak-field Hall coefficient at 295 K, for equal relaxation times, in 1e-10 m³/C", "methods_and_checks": ["Plane-wave PAW DFT, on perfect crystals at zero pressure, some of which may really be disordered, or stable only at another pressure or temperature. The main method is r²SCAN. Every method takes the main one's 0 K lattice. The transport is semiclassical, and the scattering isn't calculated: all states are assumed to have equal times. The mean is a third of the Hall tensor's trace, and is negative for electrons. Our Hall coefficients missed their lab check, which was fixed beforehand for equal paths. In 15 nonmagnetic compounds at room temperature, two of them silicides and none an aluminide, the main method's differed from the measured ones by a median 59%, with one sign wrong, and 5 of 14 elements' signs were wrong too. For equal times the compounds' differed by 57%, with no sign wrong. With the phonons' own scattering they differed by 39%, with no sign wrong, in the 14 that gave a value. Most of the measurements are of films or were read off figures, and three doubtful ones were left out. Other studies of three of our worst misses, which we looked for only afterwards, differ from those used by up to tenfold and lie nearer to ours, so these figures may overstate our errors up to twofold."], "members": [{"member": "Nb2AlC (P6_3/mmc)", "note": "In HSE06 the program warned of a possible lower state, with a gap or unpaired spins, though true metals can get that warning too. None was searched for. In r²SCAN its ρλ differs 4.2-fold between directions, so a polycrystal's Hall coefficient can lie far from this mean.", "r²SCAN": -2.89, "PBEsol": -2.68, "LAK": -3.1, "HSE06": -3.03, "r²SCAN with spin–orbit coupling": -2.87}, {"member": "Nb2CP (P6_3/mmc)", "note": "In HSE06 the program warned of a possible lower state, with a gap or unpaired spins, though true metals can get that warning too. None was searched for.", "r²SCAN": -2.57, "PBEsol": -2.46, "LAK": -2.5, "HSE06": -2.19, "r²SCAN with spin–orbit coupling": -2.53}, {"member": "Nb2CS (P6_3/mmc)", "note": "In HSE06 the program warned of a possible lower state, with a gap or unpaired spins, though true metals can get that warning too. None was searched for. For a field along at least one axis, the Hall coefficient's sign depends on the scattering. In r²SCAN its bands' parts of the mean Hall coefficient for equal paths nearly cancel, so unequal scattering could change even its sign. In r²SCAN its ρλ differs 3.2-fold between directions, so a polycrystal's Hall coefficient can lie far from this mean.", "r²SCAN": 0.724, "PBEsol": 0.701, "LAK": 0.385, "HSE06": 0.682, "r²SCAN with spin–orbit coupling": 0.765}, {"member": "Nb2GaC (P6_3/mmc)", "note": "In HSE06 the program warned of a possible lower state, with a gap or unpaired spins, though true metals can get that warning too. None was searched for. For a field along at least one axis, the Hall coefficient's sign depends on the scattering. In r²SCAN its ρλ differs 2.3-fold between directions, so a polycrystal's Hall coefficient can lie far from this mean.", "r²SCAN": -2.56, "PBEsol": -2.61, "LAK": -2.59, "HSE06": -2.53, "r²SCAN with spin–orbit coupling": -2.42}, {"member": "Nb2CAs (P6_3/mmc)", "note": "In HSE06 the program warned of a possible lower state, with a gap or unpaired spins, though true metals can get that warning too. None was searched for.", "r²SCAN": -1.46, "PBEsol": -1.5, "LAK": -1.46, "HSE06": -1.33, "r²SCAN with spin–orbit coupling": -1.5}, {"member": "Nb2InC (P6_3/mmc)", "note": "In HSE06 the program warned of a possible lower state, with a gap or unpaired spins, though true metals can get that warning too. None was searched for.", "r²SCAN": -2.75, "PBEsol": -2.94, "LAK": -2.6, "HSE06": -2.73, "r²SCAN with spin–orbit coupling": -2.58}, {"member": "Nb2SnC (P6_3/mmc)", "note": "In HSE06 the program warned of a possible lower state, with a gap or unpaired spins, though true metals can get that warning too. None was searched for. For a field along at least one axis, the Hall coefficient's sign depends on the scattering.", "r²SCAN": -2.34, "PBEsol": -2.27, "LAK": -2.36, "HSE06": -2.37, "r²SCAN with spin–orbit coupling": -2.4}], "agreement": {"margin": 0.05, "all methods": {"on_each_member's_sign": {"agree": 7, "disagree": 0}, "on_each_pair's_order": {"agree": 15, "disagree": 3, "too_close_to_tell": 3}}, "PBEsol against r²SCAN": {"on_each_member's_sign": {"agree": 7, "disagree": 0}, "on_each_pair's_order": {"agree": 19, "disagree": 1, "too_close_to_tell": 1}, "mean_difference": 0.0124, "mean_absolute_difference_as_percent_of_the_mean_size": 4.5, "mean_absolute_difference_in_changes_between_members_as_percent_of_their_mean_size": 11.9}, "LAK against r²SCAN": {"on_each_member's_sign": {"agree": 7, "disagree": 0}, "on_each_pair's_order": {"agree": 19, "disagree": 0, "too_close_to_tell": 2}, "mean_difference": -0.0541, "mean_absolute_difference_as_percent_of_the_mean_size": 5.4, "mean_absolute_difference_in_changes_between_members_as_percent_of_their_mean_size": 15.1}, "HSE06 against r²SCAN": {"on_each_member's_sign": {"agree": 7, "disagree": 0}, "on_each_pair's_order": {"agree": 19, "disagree": 1, "too_close_to_tell": 1}, "mean_difference": 0.0497, "mean_absolute_difference_as_percent_of_the_mean_size": 5.0, "mean_absolute_difference_in_changes_between_members_as_percent_of_their_mean_size": 14.4}, "r²SCAN with spin–orbit coupling against r²SCAN": {"on_each_member's_sign": {"agree": 7, "disagree": 0}, "on_each_pair's_order": {"agree": 18, "disagree": 0, "too_close_to_tell": 3}, "mean_difference": 0.0444, "mean_absolute_difference_as_percent_of_the_mean_size": 3.3, "mean_absolute_difference_in_changes_between_members_as_percent_of_their_mean_size": 7.8}}}, {"quantity": "the mean weak-field Hall coefficient at 295 K, for the phonons' own scattering, in 1e-10 m³/C", "methods_and_checks": ["Plane-wave PAW DFT, on perfect crystals at zero pressure, some of which may really be disordered, or stable only at another pressure or temperature. The main method is r²SCAN. The linearised Boltzmann equation was solved at 295 K, at each functional's own 0 K lattice and without spin–orbit coupling, with harmonic phonons and their couplings from density-functional perturbation theory. It leaves out thermal expansion, anharmonicity, defects and all other scattering. The mean is a third of the Hall tensor's trace, and is negative for electrons. Our Hall coefficients missed their lab check, which was fixed beforehand for equal paths. In 15 nonmagnetic compounds at room temperature, two of them silicides and none an aluminide, the main method's differed from the measured ones by a median 59%, with one sign wrong, and 5 of 14 elements' signs were wrong too. For equal times the compounds' differed by 57%, with no sign wrong. With the phonons' own scattering they differed by 39%, with no sign wrong, in the 14 that gave a value. Most of the measurements are of films or were read off figures, and three doubtful ones were left out. Other studies of three of our worst misses, which we looked for only afterwards, differ from those used by up to tenfold and lie nearer to ours, so these figures may overstate our errors up to twofold."], "members": [{"member": "Nb2AlC (P6_3/mmc)", "note": "In HSE06 the program warned of a possible lower state, with a gap or unpaired spins, though true metals can get that warning too. None was searched for. In r²SCAN its ρλ differs 4.2-fold between directions, so a polycrystal's Hall coefficient can lie far from this mean.", "r²SCAN": -2.81}, {"member": "Nb2CP (P6_3/mmc)", "note": "In HSE06 the program warned of a possible lower state, with a gap or unpaired spins, though true metals can get that warning too. None was searched for.", "r²SCAN": -2.16}, {"member": "Nb2GaC (P6_3/mmc)", "note": "In HSE06 the program warned of a possible lower state, with a gap or unpaired spins, though true metals can get that warning too. None was searched for. In r²SCAN its ρλ differs 2.3-fold between directions, so a polycrystal's Hall coefficient can lie far from this mean.", "r²SCAN": -2.3}, {"member": "Nb2InC (P6_3/mmc)", "note": "In HSE06 the program warned of a possible lower state, with a gap or unpaired spins, though true metals can get that warning too. None was searched for.", "r²SCAN": -2.66}, {"member": "Nb2SnC (P6_3/mmc)", "note": "In HSE06 the program warned of a possible lower state, with a gap or unpaired spins, though true metals can get that warning too. None was searched for.", "r²SCAN": -1.96}]}, {"quantity": "the transverse magnetoresistance at 295 K, in 10 T and for a path of 10 nm, in %", "methods_and_checks": ["Plane-wave PAW DFT, on perfect crystals at zero pressure, some of which may really be disordered, or stable only at another pressure or temperature. The main method is r²SCAN. Every method takes the main one's 0 K lattice. The transport is semiclassical, and the scattering isn't calculated: all states are assumed to have equal paths. It's a mean over three axes at right angles, and has no lab check."], "members": [{"member": "Nb2AlC (P6_3/mmc)", "note": "In HSE06 the program warned of a possible lower state, with a gap or unpaired spins, though true metals can get that warning too. None was searched for.", "r²SCAN": 0.75, "PBEsol": 0.8, "LAK": 0.73, "HSE06": 0.68, "r²SCAN with spin–orbit coupling": 1.1}, {"member": "Nb2CP (P6_3/mmc)", "note": "In HSE06 the program warned of a possible lower state, with a gap or unpaired spins, though true metals can get that warning too. None was searched for.", "r²SCAN": 1.2, "PBEsol": 1.1, "LAK": 1.2, "HSE06": 1.0, "r²SCAN with spin–orbit coupling": 2.0}, {"member": "Nb2CS (P6_3/mmc)", "note": "In HSE06 the program warned of a possible lower state, with a gap or unpaired spins, though true metals can get that warning too. None was searched for.", "r²SCAN": 2.0, "PBEsol": 2.0, "LAK": 1.9, "HSE06": 1.7, "r²SCAN with spin–orbit coupling": 2.3}, {"member": "Nb2GaC (P6_3/mmc)", "note": "In HSE06 the program warned of a possible lower state, with a gap or unpaired spins, though true metals can get that warning too. None was searched for.", "r²SCAN": 1.0, "PBEsol": 1.0, "LAK": 0.93, "HSE06": 0.97, "r²SCAN with spin–orbit coupling": 1.3}, {"member": "Nb2CAs (P6_3/mmc)", "note": "In HSE06 the program warned of a possible lower state, with a gap or unpaired spins, though true metals can get that warning too. None was searched for.", "r²SCAN": 0.76, "PBEsol": 0.78, "LAK": 0.78, "HSE06": 0.77, "r²SCAN with spin–orbit coupling": 1.3}, {"member": "Nb2InC (P6_3/mmc)", "note": "In HSE06 the program warned of a possible lower state, with a gap or unpaired spins, though true metals can get that warning too. None was searched for.", "r²SCAN": 1.1, "PBEsol": 1.0, "LAK": 1.0, "HSE06": 1.0, "r²SCAN with spin–orbit coupling": 1.5}, {"member": "Nb2SnC (P6_3/mmc)", "note": "In HSE06 the program warned of a possible lower state, with a gap or unpaired spins, though true metals can get that warning too. None was searched for.", "r²SCAN": 0.67, "PBEsol": 0.71, "LAK": 0.65, "HSE06": 0.6, "r²SCAN with spin–orbit coupling": 1.5}], "agreement": {"margin": 0.01, "all methods": {"on_each_member's_sign": {"agree": 7, "disagree": 0}, "on_each_pair's_order": {"agree": 13, "disagree": 4, "too_close_to_tell": 4}}, "PBEsol against r²SCAN": {"on_each_member's_sign": {"agree": 7, "disagree": 0}, "on_each_pair's_order": {"agree": 19, "disagree": 0, "too_close_to_tell": 2}, "mean_difference": -0.0129, "mean_absolute_difference_as_percent_of_the_mean_size": 4.1, "mean_absolute_difference_in_changes_between_members_as_percent_of_their_mean_size": 14.3}, "LAK against r²SCAN": {"on_each_member's_sign": {"agree": 7, "disagree": 0}, "on_each_pair's_order": {"agree": 20, "disagree": 0, "too_close_to_tell": 1}, "mean_difference": -0.0414, "mean_absolute_difference_as_percent_of_the_mean_size": 4.4, "mean_absolute_difference_in_changes_between_members_as_percent_of_their_mean_size": 11.7}, "HSE06 against r²SCAN": {"on_each_member's_sign": {"agree": 7, "disagree": 0}, "on_each_pair's_order": {"agree": 19, "disagree": 0, "too_close_to_tell": 2}, "mean_difference": -0.109, "mean_absolute_difference_as_percent_of_the_mean_size": 10.4, "mean_absolute_difference_in_changes_between_members_as_percent_of_their_mean_size": 24.9}, "r²SCAN with spin–orbit coupling against r²SCAN": {"on_each_member's_sign": {"agree": 7, "disagree": 0}, "on_each_pair's_order": {"agree": 15, "disagree": 3, "too_close_to_tell": 3}, "mean_difference": 0.503, "mean_absolute_difference_as_percent_of_the_mean_size": 47.1, "mean_absolute_difference_in_changes_between_members_as_percent_of_their_mean_size": 53.2}}}]}